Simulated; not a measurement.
{"formula": "NdZnPO", "space_group": "R-3m", "property": "Seebeck coefficient against doping and temperature", "of": {"carriers": "electrons"}, "method": {"name": "Boltzmann equation at a constant relaxation time, on r²SCAN's bands with spin–orbit coupling", "program": "VASP 6.6.1 and BoltzTraP2 26.3.1", "known_error": "In our only tests with gaps over 1 eV in r²SCAN, on three oxides and TiCoSb, whose gaps reach 2.2 eV, it fell short of all 14 measured coefficients, typically by a third."}, "notes": ["The bands are VASP's, with its own PAW files, since our DFT code can't give spin–orbit coupling with the PAW files that we made to hold 4f in the core. So their gap without the coupling can differ from the ground state's.", "BoltzTraP2 interpolated the bands from 234 k-points that symmetry leaves distinct, and misses further points near the edges by about 1 meV.", "Each mass is that of one parabolic band with as many electrons and the same conductivity or Seebeck coefficient.", "The values without an axis are for grains of all orientations side by side.", "While one sign of carrier conducts, the coefficient depends on how the relaxation time changes with energy, and not on its length. The second set of values has scattering in proportion to the density of states, which in doped crystals missed measurements by more, nearly always falling short, and sometimes had the wrong sign.", "Doping only moves the Fermi level in the static crystal's bands, which is crude at 10²¹ per cm³. Phonon drag and polarons are left out, and whether the crystal can be so doped or so heated isn't calculated.", "The remaining notes are on the crystal's structure and ground state.", "Nd is calculated as trivalent, with its 4f electrons held in the core, so their moment and levels are left out. Its PAW file is pslibrary's, regenerated with an added f projector that was set by agreement with VASP.", "The gap in r²SCAN is typically 20 to 30% too narrow, by our tests."], "caution": "The crystal's structure or ground state is in some doubt; see the notes after the results.", "values": {"net_doping_per_cm3": [1e+18, 1e+19, 1e+20, 1e+21], "seebeck_coefficient_microvolt_per_K": {"300 K": [-604, -406, -212, -67], "600 K": [-687, -489, -293, -114], "900 K": [-730, -533, -335, -144]}, "seebeck_coefficient_with_scattering_by_density_of_states_microvolt_per_K": {"300 K": [-578, -381, -188, -45], "600 K": [-650, -452, -255, -79], "900 K": [-686, -492, -294, -105]}, "seebeck_coefficient_by_axis_microvolt_per_K": {"a": {"300 K": [-605, -407, -213, -67], "600 K": [-688, -490, -294, -113], "900 K": [-730, -533, -335, -144]}, "c": {"300 K": [-599, -401, -207, -66], "600 K": [-684, -486, -290, -115], "900 K": [-730, -532, -335, -147]}}, "conductivity_over_relaxation_time_1e18_per_ohm_m_s": {"300 K": [0.034, 0.34, 3.4, 36], "600 K": [0.034, 0.34, 3.4, 34], "900 K": [0.033, 0.33, 3.3, 32]}, "conductivity_over_relaxation_time_by_axis_1e18_per_ohm_m_s": {"a": {"300 K": [0.043, 0.43, 4.3, 46], "600 K": [0.043, 0.43, 4.3, 44], "900 K": [0.042, 0.42, 4.2, 41]}, "c": {"300 K": [0.016, 0.16, 1.6, 16], "600 K": [0.016, 0.16, 1.6, 15], "900 K": [0.015, 0.15, 1.5, 14]}}, "undoped_seebeck_coefficient_microvolt_per_K": {"900 K": 96}, "undoped_seebeck_coefficient_with_scattering_by_density_of_states_microvolt_per_K": {"900 K": 528}, "undoped_seebeck_coefficient_by_axis_microvolt_per_K": {"a": {"900 K": 166}, "c": {"900 K": -734}}, "undoped_conductivity_over_relaxation_time_1e18_per_ohm_m_s": {"900 K": 0.0017}, "undoped_conductivity_over_relaxation_time_by_axis_1e18_per_ohm_m_s": {"a": {"900 K": 0.0023}, "c": {"900 K": 0.00039}}, "undoped_carriers_of_each_sign_per_cm3": {"900 K": 2.2e+16}, "fermi_level_above_the_conduction_band_bottom_eV": {"300 K": [-0.12, -0.06, 0.01, 0.15], "600 K": [-0.29, -0.17, -0.05, 0.14], "900 K": [-0.48, -0.3, -0.12, 0.11]}, "conductivity_mass_in_electron_masses": {"300 K": [0.83, 0.83, 0.84, 0.79], "600 K": [0.83, 0.83, 0.83, 0.82], "900 K": [0.85, 0.85, 0.85, 0.88]}, "seebeck_mass_in_electron_masses": {"300 K": [2.4, 2.4, 2.3, 2.3], "600 K": [2.2, 2.2, 2.2, 2.1], "900 K": [2.1, 2.1, 2.1, 1.9]}, "highest_power_factor_over_relaxation_time_1e10_W_per_m_K2_s": {"300 K": 17, "600 K": 47, "900 K": 68}, "doping_at_that_power_factor_per_cm3": {"300 K": 6e+20, "600 K": 6e+20, "900 K": 8e+20}, "seebeck_coefficient_at_that_power_factor_microvolt_per_K": {"300 K": -95, "600 K": -147, "900 K": -166}, "with_a_coefficient_of_at_least_100_microvolt_per_K": {"highest_power_factor_over_relaxation_time_1e10_W_per_m_K2_s": {"300 K": 17}, "doping_at_that_power_factor_per_cm3": {"300 K": 5e+20}, "seebeck_coefficient_at_that_power_factor_microvolt_per_K": {"300 K": -101}}, "gap_of_these_bands_eV": 1.46}, "structure": {"cell": {"a": 3.979, "c": 31.129}, "sites": [["Nd", "6c", 0, 0, 0.1186], ["Zn", "6c", 0, 0, 0.3039], ["P", "6c", 0, 0, 0.3853], ["O", "6c", 0, 0, 0.1949]], "relaxed_in": "r²SCAN", "starting_structure": "a calculated one from the Materials Project"}, "ground_state": {"method": "r²SCAN", "program": "our DFT code", "energy_above_hull_meV_per_atom": 0, "magnetic_order_without_4f_moments": "none"}, "notes_on_the_results": {"notes": ["The bands have a gap of 1.46 eV, against a gap of 1.49 eV without spin–orbit coupling. The 4f electrons of Nd are held in the core. That leaves out their moments, which would scatter the carriers, and their levels, which may lie in the gap and trap them.", "Within 0.3 eV of their bottom, the conduction bands have minima at a point near k = (0.31, 0.31, 0.04) (2 valleys), at the zone-boundary point k = (0, 0.5, 1) (3 valleys, 0.08 eV higher) and at the zone-boundary point k = (0, 0, 1.5) (one valley, 0.08 eV higher). Here k is in the reciprocal axes of the conventional cell. Valleys with a barrier of under 15 meV between them count as one.", "The undoped values hang on the gap, and the coefficient above all on the assumption that electrons and holes have the same relaxation time. At 900 K they hold only for a perfect crystal, since a real one's defects can outnumber so few carriers. At 300 and 600 K the gap is too wide for the sums to give them.", "The highest power factor is sought among the dopings of 10¹⁷ to 10²¹ per cm³ that give the coefficient the carriers' own sign, and leave the Fermi level within 0.5 eV of the gap. At 300 K its coefficient is under 100 μV/K in size, so the carriers' own conduction of heat would leave a poor thermoelectric.", "The remaining notes are on the crystal's structure and ground state.", "Learned potentials relaxed some other structures of this formula and put them higher, and DFT didn't calculate them, so one may still be lower."]}, "run_times": {"this_property": ["VASP, r²SCAN single point, 2 runs (8 atoms): 43 s (49 k-points, light settings) and 2.6 min (169 k-points) on 4 vCPUs (AMD EPYC).", "VASP, r²SCAN single point with band energies (8 atoms, 100 k-points, bands at 94 k-points): 6.0 min on 4 vCPUs (AMD EPYC).", "VASP, r²SCAN+SOC single point with band energies, 3 runs (8 atoms, 100 k-points): from 7.6 min (bands at 42 k-points) to 17 min (bands at 132 k-points) on 16 vCPUs (AMD EPYC), summing to 36 min.", "BoltzTraP2, band interpolation and Boltzmann transport (8 atoms, 7 bands, 234 irreducible k-points): 5 s on 4 vCPUs (Intel Xeon).", "BoltzTraP2, band interpolation and search for valleys (8 atoms, 7 bands, 234 irreducible k-points): 4 s on 4 vCPUs (Intel Xeon).", "Together these used 10 vCPU-hours."]}}